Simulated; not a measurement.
{"subject": "Diffusion of Ru in place of Ta, with one Ta vacancy, along the (11-22) twin boundary of TaN (WC type)", "series": ["Vacancies, alone or with a guest, diffusing along the (11-22) twin boundary of TaN (WC type), in which the moving element changes", "Diffusion of Ru in place of Ta, with one Ta vacancy, along grain boundaries of TaN (WC type), in which the boundary changes"], "method": "Plane-wave PAW r²SCAN, at a cutoff of 510 eV, with no spin–orbit coupling, zero-point energy, tunnelling or entropy. The periodic cell has 208 sites and one defect, 9.7 Å from its images. Its size is fixed, as are the atoms at its second boundary, 14.3 Å away. The perfect crystal's cell has 128 sites, and meshes that are about as dense. The perfect crystal's lowest form was also relaxed in r²SCAN in a cell of 432 sites. That changes its lowest energy by -0.22 eV in r²SCAN, and the segregation energies count from there. PBEsol and RPBE take r²SCAN's change. The perfect crystal's barriers are still the smaller cell's. A learned potential proposed the defect's forms and the hops between them, some of several atoms at once, within about 4.5 Å of the boundary. An optimiser of ours then relaxed on r²SCAN's forces the forms that might be lowest, and the forms and saddles of the lowest routes, aiming at 0.03 eV/Å, on 4 k-points and with a Gaussian smearing of 0.25 eV. Those runs had no spin. Hops in which atoms pass from site to site in a ring round the cell were left out. Each relaxed hop was traced from end to end, in steps that move no atom by more than about 1 Å, so a short one may have no points but its ends and its top. No frequencies were calculated. Each energy is a single point on 24 k-points, with a search for lower electronic states, extrapolated from a smearing of 0.15 eV. There the program solves a few k-points and interpolates to the rest, and the search's trials take a coarser mesh. The other methods are such single points on r²SCAN's deciding structures, on 24 k-points, scaled to their own volume of TaN: PBEsol (480 eV, lengths × 0.9954) and RPBE (480 eV, lengths × 1.0098). Lengths, charges and moments are r²SCAN's. A route is a chain of hops that carries Ru on without end, at least partly along the named direction, and its migration barrier is its highest point over that defect's lowest form. A guest and its vacancy or extra atom travel together, within about half the cell's width, so routes on which they part are left out. Of the host's atoms only Ta was sent from site to site, so forms and routes with antisites weren't sought, though any that turned up count. They could raise or lower the barrier. Each migration barrier counts from the lowest state in its own cell, so where the boundary binds the mover it can have a higher one than the crystal and still carry more.", "known_errors": "In random cases without a gap, a second search, twice as hard and on another potential, changed the easiest direction's value by 0.03 eV on average (2% of the mean value), and by over 0.1 eV in 4 of 32, and the other direction's by 0.02 eV on average (1% of the mean value), and by over 0.1 eV in 3 of 32. In tests, mostly of metals' grain boundaries, a new search in a cell of about twice the area changed the easiest direction's value by 0.15 eV on average (8% of the mean value), and by over 0.1 eV in 7 of 12, and the other direction's by 0.13 eV on average (6% of the mean value), and by over 0.1 eV in 3 of 11. One ordered boundary or interface at 0 K isn't a real one, which is more disordered and has many routes. ", "lab_check": "Too few measurements could be compared to pass or fail our migration barriers in conducting compounds. The mean error of r²SCAN was 1.56 eV for 3 loosely measured activation energies of guests in films of TiN (205% of their size, with all of ours too high). Such measurements disagree widely, and a film may have open gaps between its grains.", "clean_boundary": {"method": "r²SCAN", "crystal": "WC type", "disorientation_deg": 103.69, "energy_J_m2": 2.874, "excess_volume_A": 0.91, "work_of_separation_J_m2": 3.83, "roomiest_hole_radius_A": 2.39, "roomiest_hole_radius_in_the_bulk_A": 1.84, "repeat_in_coincidence_cells": 1, "found_by": "A search of 1,150 trials on interatomic potentials, ranked by the learned PET-MAD, varied the grains' slide, the boundary's number of atoms and its repeat, at the crystal's composition. r²SCAN relaxed the lowest candidates, and this is the lowest of those that ended soundly, or the simplest that ties with it."}, "doubts": ["Some of these results are doubtful; see the notes after them."], "in_the_perfect_crystal": [{"defect": "Ru in place of Ta, with one Ta vacancy", "searched": {"PET-MAD": {"starts": 41, "forms": 28, "paths": 444}, "r²SCAN": {"forms": 11, "paths": 3, "further_tops_looked_at": 1}}, "forms": [{"form": "A", "Ru": {"neighbours_A": {"N": [1.95, 1.95, 1.95]}, "next_atom_beyond_those_A": 3.25, "Voronoi_volume_A3": 14.8, "from_the_nearest_Ta_site_A": 1.44, "Bader_charge_e": 0.52}, "emptiest_Ta_site_before_it_was_emptied": {"neighbours_A": {"N": [2.23, 2.23, 2.23, 2.23, 2.23, 2.23]}, "next_atom_beyond_those_A": 2.88, "Voronoi_volume_A3": 10.8}, "nearest_atom_to_that_site_now_A": 1.44, "Ru_to_that_A": 1.44, "over_the_lowest_form_eV": {"r²SCAN": 0.0}}, {"form": "B", "Ru": {"neighbours_A": {"N": [2.16, 2.16, 2.17, 2.17]}, "next_atom_beyond_those_A": 2.6, "Voronoi_volume_A3": 11.7, "from_the_nearest_Ta_site_A": 0.28, "Bader_charge_e": 0.53, "moment_muB": 0.72}, "emptiest_Ta_site_before_it_was_emptied": {"neighbours_A": {"N": [2.23, 2.23, 2.23, 2.23, 2.23, 2.23]}, "next_atom_beyond_those_A": 2.88, "Voronoi_volume_A3": 10.8}, "nearest_atom_to_that_site_now_A": 2.29, "Ru_to_that_A": 2.7, "over_the_lowest_form_eV": {"r²SCAN": 0.69}}, {"form": "C", "Ru": {"neighbours_A": {"N": [2.17, 2.17, 2.18, 2.18]}, "next_atom_beyond_those_A": 2.58, "Voronoi_volume_A3": 11.4, "from_the_nearest_Ta_site_A": 0.32, "Bader_charge_e": 0.42, "moment_muB": 0.3}, "emptiest_Ta_site_before_it_was_emptied": {"neighbours_A": {"N": [2.23, 2.23, 2.23, 2.23, 2.23, 2.23]}, "next_atom_beyond_those_A": 2.88, "Voronoi_volume_A3": 10.8}, "nearest_atom_to_that_site_now_A": 2.31, "Ru_to_that_A": 3.23, "over_the_lowest_form_eV": {"r²SCAN": 0.71}}], "main_hops": [{"hop": 1, "between_forms": ["B", "B"], "atoms_that_move_A": [["Ru", 2.46]], "Ru_at_the_top": {"neighbours_A": {"N": [1.89, 1.89]}, "next_atom_beyond_those_A": 2.52, "Voronoi_volume_A3": 13.6, "Bader_charge_e": 0.58, "moment_muB": 0.91}, "top_over_its_two_ends_eV": {"r²SCAN": [2.52, 2.52]}, "top_over_the_lowest_form_eV": {"r²SCAN": 3.2}}, {"hop": 2, "between_forms": ["C", "C"], "atoms_that_move_A": [["Ta", 2.6]], "Ta_at_the_top": {"neighbours_A": {"N": [1.93, 1.93]}, "next_atom_beyond_those_A": 2.54, "Voronoi_volume_A3": 12.9, "Bader_charge_e": 2.06, "moment_muB": -0.04}, "top_over_its_two_ends_eV": {"r²SCAN": [2.86, 2.86]}, "top_over_the_lowest_form_eV": {"r²SCAN": 3.57}}], "lowest_route_in_any_direction": {"hops_in_a_repeat": 4, "repeat_A": 2.94, "highest_hop": 2, "migration_barrier_eV": {"r²SCAN": 3.57, "PBEsol": 3.88, "RPBE": 3.59}}}], "at_the_boundary": [{"defect": "Ru in place of Ta, with one Ta vacancy", "searched": {"PET-MAD": {"starts": 118, "forms": 206, "paths": 680}, "r²SCAN": {"forms": 58, "paths": 44, "further_tops_looked_at": 62}}, "forms": [{"form": "A", "Ru": {"height_A": 0.69, "neighbours_A": {"N": [2.0, 2.05]}, "next_atom_beyond_those_A": 2.43, "Voronoi_volume_A3": 16.5, "from_the_nearest_Ta_site_A": 1.66, "Bader_charge_e": -0.14}, "emptiest_Ta_site_before_it_was_emptied": {"height_A": 0.97, "neighbours_A": {"N": [2.05, 2.16, 2.17, 2.26, 2.37]}, "next_atom_beyond_those_A": 2.81, "Voronoi_volume_A3": 13.3}, "nearest_atom_to_that_site_now_A": 2.04, "Ru_to_that_A": 2.22, "host_atoms_well_off_their_sites": 1, "over_the_lowest_form_eV": {"r²SCAN": 0.0}}, {"form": "B", "Ru": {"height_A": 0.12, "neighbours_A": {"N": [2.08, 2.14, 2.32], "Ta": [2.54, 2.7]}, "next_atom_beyond_those_A": 2.97, "Voronoi_volume_A3": 14.8, "from_the_nearest_Ta_site_A": 1.87, "Bader_charge_e": 0.06}, "emptiest_Ta_site_before_it_was_emptied": {"height_A": 0.97, "neighbours_A": {"N": [2.05, 2.16, 2.17, 2.26, 2.37]}, "next_atom_beyond_those_A": 2.81, "Voronoi_volume_A3": 13.3}, "nearest_atom_to_that_site_now_A": 2.07, "Ru_to_that_A": 2.4, "over_the_lowest_form_eV": {"r²SCAN": 0.73}}, {"form": "C", "Ru": {"height_A": 0.53, "neighbours_A": {"N": [1.96, 2.06]}, "next_atom_beyond_those_A": 2.56, "Voronoi_volume_A3": 16.9, "from_the_nearest_Ta_site_A": 1.02, "Bader_charge_e": -0.02}, "emptiest_Ta_site_before_it_was_emptied": {"height_A": 0.97, "neighbours_A": {"N": [2.05, 2.16, 2.17, 2.26, 2.37]}, "next_atom_beyond_those_A": 2.81, "Voronoi_volume_A3": 13.3}, "nearest_atom_to_that_site_now_A": 2.11, "Ru_to_that_A": 3.72, "over_the_lowest_form_eV": {"r²SCAN": 0.98}}, {"form": "D", "Ru": {"height_A": 1.23, "neighbours_A": {"N": [1.96, 2.07]}, "next_atom_beyond_those_A": 2.64, "Voronoi_volume_A3": 16.0, "from_the_nearest_Ta_site_A": 1.08, "Bader_charge_e": -0.26, "moment_muB": 0.0}, "emptiest_Ta_site_before_it_was_emptied": {"height_A": 0.97, "neighbours_A": {"N": [2.05, 2.16, 2.17, 2.26, 2.37]}, "next_atom_beyond_those_A": 2.81, "Voronoi_volume_A3": 13.3}, "nearest_atom_to_that_site_now_A": 1.8, "Ru_to_that_A": 3.17, "host_atoms_well_off_their_sites": 1, "over_the_lowest_form_eV": {"r²SCAN": 0.98}}, {"form": "E", "Ru": {"height_A": 1.24, "neighbours_A": {"N": [1.94, 2.02]}, "next_atom_beyond_those_A": 2.41, "Voronoi_volume_A3": 16.7, "from_the_nearest_Ta_site_A": 1.14, "Bader_charge_e": -0.3}, "emptiest_Ta_site_before_it_was_emptied": {"height_A": 1.97, "neighbours_A": {"N": [2.16, 2.17, 2.24, 2.27, 2.29]}, "next_atom_beyond_those_A": 2.81, "Voronoi_volume_A3": 14.0}, "nearest_atom_to_that_site_now_A": 2.34, "Ru_to_that_A": 3.56, "host_atoms_well_off_their_sites": 1, "over_the_lowest_form_eV": {"r²SCAN": 1.08}}, {"form": "F", "Ru": {"height_A": 1.07, "neighbours_A": {"N": [2.13, 2.13, 2.18, 2.25]}, "next_atom_beyond_those_A": 2.72, "Voronoi_volume_A3": 13.8, "from_the_nearest_Ta_site_A": 0.22, "Bader_charge_e": 0.32, "moment_muB": 0.0}, "emptiest_Ta_site_before_it_was_emptied": {"height_A": 1.97, "neighbours_A": {"N": [2.16, 2.17, 2.24, 2.27, 2.29]}, "next_atom_beyond_those_A": 2.81, "Voronoi_volume_A3": 14.0}, "nearest_atom_to_that_site_now_A": 2.3, "Ru_to_that_A": 4.53, "over_the_lowest_form_eV": {"r²SCAN": 1.5}}, {"form": "G", "Ru": {"height_A": 1.08, "neighbours_A": {"N": [2.1, 2.1, 2.17, 2.23]}, "next_atom_beyond_those_A": 2.7, "Voronoi_volume_A3": 12.8, "from_the_nearest_Ta_site_A": 0.17, "Bader_charge_e": 0.34}, "emptiest_Ta_site_before_it_was_emptied": {"height_A": 1.97, "neighbours_A": {"N": [2.16, 2.17, 2.24, 2.27, 2.29]}, "next_atom_beyond_those_A": 2.81, "Voronoi_volume_A3": 14.0}, "nearest_atom_to_that_site_now_A": 1.8, "Ru_to_that_A": 4.56, "host_atoms_well_off_their_sites": 1, "over_the_lowest_form_eV": {"r²SCAN": 2.52}}], "main_hops": [{"hop": 1, "between_forms": ["C", "A"], "atoms_that_move_A": [["Ta", 2.1], ["Ru", 1.54]], "Ru_at_the_top": {"height_A": 0.36, "neighbours_A": {"N": [1.99, 2.07], "Ta": [2.31]}, "next_atom_beyond_those_A": 2.68, "Voronoi_volume_A3": 15.9, "Bader_charge_e": -0.15}, "top_over_its_two_ends_eV": {"r²SCAN": [1.37, 2.36]}, "top_over_the_lowest_form_eV": {"r²SCAN": 2.36}}, {"hop": 2, "between_forms": ["E", "D"], "atoms_that_move_A": [["Ta", 2.27]], "Ta_at_the_top": {"height_A": 0.46, "neighbours_A": {"N": [2.0, 2.04]}, "next_atom_beyond_those_A": 2.34, "Voronoi_volume_A3": 16.6, "Bader_charge_e": 1.58}, "top_over_its_two_ends_eV": {"r²SCAN": [1.5, 1.59]}, "top_over_the_lowest_form_eV": {"r²SCAN": 2.57}}, {"hop": 3, "between_forms": ["G", "B"], "atoms_that_move_A": [["Ru", 1.89], ["Ta", 1.76]], "Ru_at_the_top": {"height_A": 0.87, "neighbours_A": {"N": [2.05, 2.12]}, "next_atom_beyond_those_A": 2.34, "Voronoi_volume_A3": 13.9, "Bader_charge_e": 0.03}, "top_over_its_two_ends_eV": {"r²SCAN": [0.31, 2.09]}, "top_over_the_lowest_form_eV": {"r²SCAN": 2.82}}, {"hop": 4, "between_forms": ["F", "G"], "atoms_that_move_A": [["Ta", 1.74]], "Ta_at_the_top": {"height_A": 0.97, "neighbours_A": {"N": [2.06, 2.09, 2.1, 2.23]}, "next_atom_beyond_those_A": 2.74, "Voronoi_volume_A3": 14.5, "Bader_charge_e": 1.93, "moment_muB": -0.16}, "top_over_its_two_ends_eV": {"r²SCAN": [1.5, 0.49]}, "top_over_the_lowest_form_eV": {"r²SCAN": 3.0}}], "lowest_route_along_[1-100]": {"hops_in_a_repeat": 14, "repeat_A": {"[1-100]": 5.09, "[11-2-3]": 0.0}, "highest_hop": 4, "migration_barrier_eV": {"r²SCAN": 3.0, "PBEsol": 2.51, "RPBE": 2.77}}, "lowest_route_along_[11-2-3]": {"hops_in_a_repeat": 14, "repeat_A": {"[1-100]": 0.0, "[11-2-3]": 4.12}, "highest_hop": 2, "migration_barrier_eV": {"r²SCAN": 2.57, "PBEsol": 2.48, "RPBE": 2.34}}}], "result": {"in the perfect crystal": {"migration_barrier_eV": {"r²SCAN": 3.57, "PBEsol": 3.88, "RPBE": 3.59}}, "along [1-100]": {"migration_barrier_eV": {"r²SCAN": 3.0, "PBEsol": 2.51, "RPBE": 2.77}}, "along [11-2-3]": {"migration_barrier_eV": {"r²SCAN": 2.57, "PBEsol": 2.48, "RPBE": 2.34}}, "segregation_energy_eV_negative_if_bound": {"r²SCAN": -2.7, "PBEsol": -2.0, "RPBE": -2.32}, "easiest_top_over_the_lowest_state_in_the_perfect_crystal_eV": {"r²SCAN": -0.12, "PBEsol": 0.48, "RPBE": 0.02}, "easiest_direction_less_the_perfect_crystal_eV": {"r²SCAN": -1.0, "PBEsol": -1.4, "RPBE": -1.26}, "agreement": "The methods agree on the sign. In r²SCAN, PBEsol and RPBE the migration barrier is lower along the boundary. They span 0.40 eV, or 29% of the largest.", "with_the_segregation_energy_counted": {"about": "That difference plus the segregation energy is the change in the activation energy of the flux that this defect carries, while it's dilute and in equilibrium with the perfect crystal. A strongly bound one soon fills its sites, and then gains less. Another defect may carry more.", "easiest_direction_less_the_perfect_crystal_eV": {"r²SCAN": -3.69, "PBEsol": -3.41, "RPBE": -3.58}, "agreement": "The methods agree on the sign. In r²SCAN, PBEsol and RPBE that flux has a lower activation energy along the boundary. They span 0.28 eV, or 8% of the largest."}, "log10_rates": {"about": "The common logarithm of (kT/h) exp(−E/kT), per second, with that migration barrier as E. The prefactor is assumed, and entropies and correlation are left out, so it may be off by a few powers of ten. It's for a defect that is already there.", "at_100_C": {"easiest direction": {"r²SCAN": -21.8, "PBEsol": -20.6, "RPBE": -18.7, "spread": 3.1}, "perfect crystal": {"r²SCAN": -35.3, "PBEsol": -39.5, "RPBE": -35.6, "spread": 4.2}}, "at_400_C": {"easiest direction": {"r²SCAN": -6.1, "PBEsol": -5.4, "RPBE": -4.4, "spread": 1.7}, "perfect crystal": {"r²SCAN": -13.6, "PBEsol": -15.9, "RPBE": -13.7, "spread": 2.3}}}}, "structures": {"of": "Ru in place of Ta, with one Ta vacancy, at the boundary, relaxed in r²SCAN", "cell_A": [[5.0862, 8.2328, 0.0], [-5.0862, 8.2328, 0.0], [0.0, 0.0, 28.5734]], "boundary_at_z_A": 14.29, "symbols": "N N N N N N N N Ta Ta Ta Ta Ta Ta Ta Ta Ta Ta Ta Ta Ta Ta Ta Ta N N N N N N N N N N N N N N N N N N N N N N N N N N N N N N N N N N N N N N N N N N N N N N N N N N N N N N N N N N N N N N N N N N N N N N N N N N N N N N N N N N N N N N N N N N N N N N N N Ta Ta Ta Ta Ta Ta Ta Ta Ta Ta Ta Ta Ta Ta Ta Ta Ta Ta Ta Ta Ta Ta Ta Ta Ta Ta Ta Ta Ta Ta Ta Ta Ta Ta Ta Ta Ta Ta Ta Ta Ta Ta Ta Ta Ta Ta Ta Ta Ta Ta Ta Ta Ta Ta Ta Ta Ta Ta Ta Ta Ta Ta Ta Ta Ta Ta Ta Ta Ta Ta Ta Ta Ta Ta Ta Ta Ta Ta Ta Ta Ta Ta Ta Ta Ta Ta Ru", "lowest_form_A": [[2.83, 2.82, 1.04], [2.25, 0.76, 27.53], [2.83, 6.94, 1.04], [2.25, 4.88, 27.53], [2.83, 11.05, 1.04], [2.25, 8.99, 27.53], [2.83, 15.17, 1.04], [2.25, 13.11, 27.53], [1.9, 0.88, 0.98], [4.6, 1.99, 1.97], [0.49, 4.05, 26.61], [3.19, 2.94, 27.6], [1.9, 5.0, 0.98], [4.6, 6.11, 1.97], [0.49, 8.16, 26.61], [3.19, 7.05, 27.6], [1.9, 9.11, 0.98], [4.6, 10.22, 1.97], [0.49, 12.28, 26.61], [3.19, 11.17, 27.6], [1.9, 13.23, 0.98], [4.6, 14.34, 1.97], [0.49, 16.4, 26.61], [3.19, 15.29, 27.6], [0.37, 3.98, 2.13], [2.89, 0.92, 3.01], [0.34, 2.0, 4.06], [2.9, 3.04, 5.09], [0.36, 4.1, 6.12], [2.9, 1.03, 7.15], [0.36, 2.08, 8.18], [2.9, 3.13, 9.23], [0.38, 0.07, 10.27], [2.97, 1.11, 11.19], [0.34, 2.21, 12.2], [2.95, 3.59, 13.32], [2.43, 1.29, 15.28], [4.7, 0.19, 16.42], [2.26, 3.25, 17.34], [4.73, 2.13, 18.34], [2.17, 1.09, 19.35], [4.72, 0.02, 20.39], [2.18, 3.1, 21.43], [4.73, 2.04, 22.46], [2.19, 0.99, 23.48], [4.75, 4.06, 24.52], [2.2, 2.98, 25.57], [4.72, 1.93, 26.45], [0.37, 8.1, 2.13], [2.89, 5.04, 3.01], [0.34, 6.12, 4.06], [2.9, 7.16, 5.09], [0.36, 8.21, 6.12], [2.9, 5.15, 7.16], [0.37, 6.19, 8.18], [2.91, 7.25, 9.22], [0.38, 4.15, 10.25], [2.91, 5.27, 11.3], [0.38, 6.33, 12.15], [2.78, 7.48, 13.23], [2.2, 5.44, 15.33], [4.69, 4.24, 16.38], [2.17, 7.36, 17.28], [4.73, 6.26, 18.34], [2.17, 5.19, 19.35], [4.73, 4.15, 20.4], [2.18, 7.2, 21.42], [4.73, 6.16, 22.45], [2.19, 5.11, 23.48], [4.75, 8.18, 24.52], [2.19, 7.1, 25.57], [4.72, 6.04, 26.45], [0.37, 12.22, 2.13], [2.89, 9.16, 3.01], [0.34, 10.24, 4.05], [2.9, 11.28, 5.09], [0.36, 12.33, 6.12], [2.91, 9.26, 7.15], [0.36, 10.32, 8.18], [2.91, 11.36, 9.21], [0.36, 8.3, 10.24], [2.92, 9.37, 11.32], [0.38, 10.43, 12.17], [2.87, 11.6, 13.28], [2.29, 9.6, 15.34], [4.63, 8.24, 16.42], [2.14, 11.42, 17.39], [4.67, 10.34, 18.43], [2.18, 9.31, 19.37], [4.72, 8.26, 20.39], [2.18, 11.33, 21.43], [4.73, 10.28, 22.46], [2.19, 9.22, 23.48], [4.75, 12.3, 24.52], [2.19, 11.22, 25.57], [4.72, 10.16, 26.45], [0.37, 16.34, 2.13], [2.89, 13.27, 3.01], [0.34, 14.35, 4.06], [2.9, 15.39, 5.09], [0.36, 16.45, 6.12], [2.91, 13.38, 7.15], [0.36, 14.43, 8.19], [2.91, 15.48, 9.2], [0.36, 12.42, 10.25], [2.91, 13.48, 11.25], [0.42, 14.58, 12.22], [2.92, 15.55, 13.19], [2.15, 13.85, 15.28], [4.7, 12.59, 16.33], [2.16, 15.6, 17.3], [4.72, 14.46, 18.29], [2.18, 13.44, 19.35], [4.73, 12.38, 20.38], [2.18, 15.44, 21.42], [4.73, 14.39, 22.44], [2.19, 13.34, 23.48], [4.75, 16.41, 24.52], [2.2, 15.33, 25.57], [4.72, 14.28, 26.45], [2.04, 2.99, 3.03], [4.6, 4.07, 4.06], [2.06, 0.99, 5.1], [4.6, 2.04, 6.12], [2.06, 3.09, 7.16], [4.61, 0.02, 8.18], [2.08, 1.07, 9.22], [4.61, 2.11, 10.24], [2.04, 3.13, 11.36], [4.56, 0.06, 12.31], [3.07, 3.2, 15.29], [3.03, 1.18, 17.3], [0.46, 0.1, 18.33], [3.03, 3.15, 19.36], [0.47, 2.09, 20.4], [3.03, 1.03, 21.42], [0.49, 4.11, 22.45], [3.03, 3.05, 23.48], [0.49, 2.01, 24.52], [3.05, 0.93, 25.54], [2.04, 7.11, 3.03], [4.6, 8.18, 4.06], [2.06, 5.11, 5.1], [4.6, 6.16, 6.13], [2.06, 7.2, 7.16], [4.6, 4.14, 8.19], [2.07, 5.18, 9.23], [4.62, 6.26, 10.28], [2.05, 7.32, 11.26], [4.64, 4.18, 12.33], [1.88, 5.37, 13.32], [3.14, 7.39, 15.26], [0.43, 6.31, 16.23], [3.02, 5.25, 17.3], [0.48, 4.11, 18.25], [3.02, 7.26, 19.36], [0.48, 6.18, 20.36], [3.03, 5.15, 21.42], [0.49, 8.22, 22.45], [3.03, 7.17, 23.48], [0.49, 6.13, 24.51], [3.05, 5.05, 25.54], [2.04, 11.22, 3.03], [4.6, 12.3, 4.06], [2.06, 9.22, 5.1], [4.6, 10.27, 6.12], [2.06, 11.32, 7.15], [4.61, 8.26, 8.19], [2.07, 9.31, 9.21], [4.61, 10.34, 10.27], [2.06, 11.42, 11.27], [4.61, 8.38, 12.49], [1.91, 9.45, 13.35], [4.06, 11.25, 14.99], [0.51, 10.39, 16.26], [3.07, 9.41, 17.31], [0.48, 8.31, 18.33], [3.02, 11.37, 19.37], [0.48, 10.32, 20.4], [3.03, 9.27, 21.43], [0.49, 12.34, 22.45], [3.03, 11.29, 23.48], [0.49, 10.24, 24.52], [3.05, 9.17, 25.54], [2.04, 15.34, 3.03], [4.6, 16.42, 4.06], [2.05, 13.34, 5.09], [4.6, 14.39, 6.12], [2.06, 15.44, 7.15], [4.61, 12.36, 8.19], [2.06, 13.42, 9.21], [4.61, 14.46, 10.23], [2.08, 15.55, 11.27], [4.61, 12.43, 12.31], [1.99, 13.53, 13.32], [3.11, 15.72, 15.18], [0.44, 14.48, 16.25], [3.01, 13.49, 17.23], [0.48, 12.42, 18.33], [3.02, 15.49, 19.34], [0.48, 14.44, 20.39], [3.03, 13.39, 21.41], [0.49, 16.45, 22.45], [3.03, 15.4, 23.48], [0.49, 14.36, 24.52], [3.05, 13.28, 25.54], [0.42, 1.07, 14.97]], "top_of_the_easiest_route_A": [[2.83, 2.82, 1.04], [2.25, 0.76, 27.53], [2.83, 6.94, 1.04], [2.25, 4.88, 27.53], [2.83, 11.05, 1.04], [2.25, 8.99, 27.53], [2.83, 15.17, 1.04], [2.25, 13.11, 27.53], [1.9, 0.88, 0.98], [4.6, 1.99, 1.97], [0.49, 4.05, 26.61], [3.19, 2.94, 27.6], [1.9, 5.0, 0.98], [4.6, 6.11, 1.97], [0.49, 8.16, 26.61], [3.19, 7.05, 27.6], [1.9, 9.11, 0.98], [4.6, 10.22, 1.97], [0.49, 12.28, 26.61], [3.19, 11.17, 27.6], [1.9, 13.23, 0.98], [4.6, 14.34, 1.97], [0.49, 16.4, 26.61], [3.19, 15.29, 27.6], [0.36, 3.99, 2.12], [2.88, 0.93, 3.0], [0.33, 2.01, 4.05], [2.88, 3.06, 5.09], [0.34, 4.11, 6.12], [2.88, 1.05, 7.14], [0.34, 2.09, 8.19], [2.89, 3.17, 9.19], [0.39, 0.05, 10.13], [2.86, 1.18, 11.25], [0.42, 2.32, 12.17], [2.82, 3.36, 13.25], [2.46, 1.37, 15.27], [4.74, 0.18, 16.43], [2.33, 3.29, 17.33], [4.76, 2.12, 18.37], [2.2, 1.07, 19.35], [4.74, 0.01, 20.41], [2.2, 3.08, 21.43], [4.74, 2.03, 22.47], [2.2, 0.98, 23.49], [4.76, 4.06, 24.53], [2.2, 2.98, 25.57], [4.72, 1.93, 26.45], [0.36, 8.1, 2.12], [2.88, 5.04, 3.0], [0.33, 6.12, 4.05], [2.88, 7.17, 5.09], [0.34, 8.23, 6.11], [2.89, 5.17, 7.14], [0.34, 6.21, 8.17], [2.89, 7.28, 9.22], [0.33, 4.2, 10.22], [2.89, 5.33, 11.29], [0.35, 6.35, 12.13], [2.58, 7.5, 13.24], [2.31, 5.5, 15.33], [4.77, 4.2, 16.45], [2.14, 7.32, 17.43], [4.77, 6.22, 18.38], [2.2, 5.18, 19.37], [4.75, 4.13, 20.42], [2.19, 7.19, 21.44], [4.75, 6.15, 22.46], [2.2, 5.1, 23.49], [4.76, 8.17, 24.53], [2.2, 7.1, 25.57], [4.72, 6.04, 26.45], [0.36, 12.22, 2.12], [2.88, 9.16, 3.0], [0.33, 10.24, 4.05], [2.88, 11.29, 5.09], [0.34, 12.34, 6.12], [2.88, 9.28, 7.14], [0.34, 10.34, 8.17], [2.89, 11.38, 9.21], [0.31, 8.32, 10.23], [2.78, 9.43, 11.24], [0.36, 10.45, 12.2], [2.92, 11.64, 13.27], [2.24, 9.77, 15.28], [4.58, 8.04, 16.44], [2.21, 11.39, 17.4], [4.69, 10.31, 18.44], [2.21, 9.29, 19.38], [4.75, 8.24, 20.41], [2.21, 11.31, 21.44], [4.75, 10.26, 22.46], [2.2, 9.21, 23.49], [4.76, 12.29, 24.52], [2.2, 11.21, 25.57], [4.72, 10.16, 26.45], [0.36, 16.34, 2.12], [2.88, 13.28, 3.0], [0.33, 14.36, 4.05], [2.88, 15.4, 5.08], [0.34, 16.46, 6.11], [2.89, 13.39, 7.15], [0.34, 14.44, 8.17], [2.88, 15.5, 9.19], [0.32, 12.44, 10.24], [2.89, 13.53, 11.28], [0.4, 14.5, 12.17], [2.76, 15.78, 13.22], [2.3, 13.77, 15.3], [4.78, 12.65, 16.34], [2.23, 15.56, 17.29], [4.76, 14.46, 18.32], [2.22, 13.42, 19.38], [4.75, 12.35, 20.38], [2.2, 15.43, 21.43], [4.75, 14.38, 22.46], [2.21, 13.33, 23.49], [4.76, 16.4, 24.53], [2.2, 15.33, 25.57], [4.72, 14.28, 26.45], [2.03, 3.0, 3.03], [4.59, 4.07, 4.05], [2.04, 1.0, 5.09], [4.58, 2.06, 6.12], [2.04, 3.1, 7.15], [4.58, 0.04, 8.17], [2.04, 1.08, 9.19], [4.58, 2.15, 10.24], [2.06, 3.25, 11.24], [4.56, 0.1, 12.31], [3.18, 3.32, 15.3], [3.05, 1.18, 17.3], [0.48, 0.04, 18.31], [3.06, 3.14, 19.37], [0.5, 2.06, 20.39], [3.05, 1.02, 21.43], [0.51, 4.09, 22.45], [3.05, 3.04, 23.49], [0.5, 2.0, 24.52], [3.06, 0.93, 25.55], [2.03, 7.11, 3.03], [4.59, 8.19, 4.05], [2.04, 5.12, 5.09], [4.58, 6.17, 6.11], [2.04, 7.22, 7.14], [4.58, 4.16, 8.18], [2.05, 5.22, 9.2], [4.62, 6.28, 10.27], [2.01, 7.37, 11.26], [4.6, 4.26, 12.36], [1.89, 5.39, 13.33], [3.86, 7.16, 14.75], [0.54, 6.32, 16.26], [3.08, 5.29, 17.31], [0.52, 4.1, 18.26], [3.04, 7.24, 19.39], [0.5, 6.16, 20.39], [3.05, 5.14, 21.43], [0.51, 8.2, 22.46], [3.04, 7.16, 23.49], [0.5, 6.12, 24.52], [3.06, 5.05, 25.55], [2.03, 11.23, 3.03], [4.59, 12.3, 4.05], [2.04, 9.23, 5.09], [4.58, 10.28, 6.12], [2.04, 11.34, 7.15], [4.59, 8.27, 8.17], [2.03, 9.34, 9.2], [4.58, 10.29, 10.31], [2.03, 11.44, 11.27], [6.92, 9.6, 13.3], [1.94, 9.45, 13.3], [3.95, 11.29, 15.1], [0.55, 10.39, 16.27], [3.07, 9.31, 17.26], [0.5, 8.3, 18.36], [3.06, 11.33, 19.37], [0.51, 10.3, 20.42], [3.05, 9.25, 21.44], [0.51, 12.33, 22.46], [3.05, 11.28, 23.49], [0.5, 10.24, 24.52], [3.06, 9.16, 25.55], [2.03, 15.34, 3.03], [4.58, 16.42, 4.05], [2.04, 13.35, 5.09], [4.58, 14.4, 6.12], [2.04, 15.45, 7.14], [4.58, 12.37, 8.19], [2.03, 13.44, 9.21], [4.58, 14.49, 10.22], [1.98, 15.56, 11.26], [4.61, 12.47, 12.28], [1.94, 13.56, 13.32], [3.21, 15.7, 15.23], [0.59, 14.34, 16.3], [3.1, 13.46, 17.27], [0.53, 12.38, 18.38], [3.04, 15.47, 19.36], [0.51, 14.42, 20.4], [3.06, 13.37, 21.42], [0.51, 16.44, 22.46], [3.05, 15.39, 23.48], [0.5, 14.35, 24.52], [3.06, 13.28, 25.55], [0.44, 1.23, 15.51]]}, "notes_on_the_results": {"doubts": ["For Ru in place of Ta, with one Ta vacancy, in the perfect crystal: the final single point at its highest point in any direction is magnetic, which lowers it by 0.06 eV in r²SCAN, and it wasn't relaxed in that state."]}, "run_times": ["search for forms and paths on the learned potential PET-MAD, 4 runs (127 to 207 atoms): 17 to 7,273 s each on 16 vCPUs (AMD EPYC, AMD EPYC 9755, Intel Xeon).", "r²SCAN relaxations of forms, paths and saddles in the DFT code, 45 runs (127 to 207 atoms): 12 to 260 s each on one H100.", "force constants on the learned potential PET-MAD, from which DFT's optimiser starts, 36 runs (127 to 207 atoms): 48 to 326 s each on 8 vCPUs (AMD EPYC, AMD EPYC 9755, Intel Xeon).", "search for forms and paths on the learned potential PET-MAD, 28 runs (127 to 207 atoms): 1 to 3,710 s each on 8 vCPUs (AMD EPYC, AMD EPYC 9755, Intel Xeon).", "r²SCAN single point, with a search for lower electronic states, in the DFT code, 19 runs (127 to 432 atoms): 43 to 311 s each on one H100.", "PBEsol stresses of the perfect crystal, for its lattice, in the DFT code (2 atoms): 7 s on 16 vCPUs (AMD EPYC).", "PBEsol single point, with a search for lower electronic states, in the DFT code, 5 runs (127 to 207 atoms): 27 to 45 s each on one H100.", "RPBE stresses of the perfect crystal, for its lattice, in the DFT code (2 atoms): 10 s on 16 vCPUs (AMD EPYC).", "RPBE single point, with a search for lower electronic states, in the DFT code, 5 runs (127 to 207 atoms): 26 to 68 s each on one H100.", "r²SCAN single point, with a search for lower electronic states, in the DFT code, 2 runs (128 to 208 atoms): 491 to 5,314 s each on 16 vCPUs (AMD EPYC).", "PBEsol single point, with a search for lower electronic states, in the DFT code, 2 runs (128 to 208 atoms): 308 to 922 s each on 16 vCPUs (AMD EPYC).", "RPBE single point, with a search for lower electronic states, in the DFT code, 2 runs (128 to 208 atoms): 261 to 1,080 s each on 16 vCPUs (AMD EPYC).", "r²SCAN relaxations of forms, paths and saddles in the DFT code, 12 runs (127 atoms): 748 to 1,805 s each on 8 vCPUs (AMD EPYC 9755).", "r²SCAN relaxation (127 atoms): 567 s on 8 vCPUs (AMD EPYC 9755).", "r²SCAN relaxation (431 atoms): 33 s on one H100."]}